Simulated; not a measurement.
{"formula": "Gd2Mo3O12", "space_group": "Pba2", "property": "vacancy", "of": {"defect": "Mo vacancy", "site": ["Mo", "4c", 0.0123, 0.2056, 0.3808], "charge": 0}, "method": {"name": "r²SCAN supercell, relaxed in a fixed cell", "program": "dft", "known_error": "In 25 pure metals the vacancy's energy was 0.3 eV from the measured one on average and up to 1.1 eV off, and five vacancies other than O's in compounds with a gap were 0.2 to 1.1 eV too low; no alloy or metallic compound was checked, and of magnetic compounds only two oxides, whose O vacancies were 0.3 and 0.9 eV too high."}, "notes": ["It is in an antiferromagnetic supercell of 68 atoms that repeats every 10.4 Å.", "In the compound the chemical potential of Mo is at most its element's, and wherever it is lower, the vacancy costs less by as much.", "Only the neutral defect was calculated, though in a crystal with a gap a charged one may cost less.", "An element's sites are numbered in the order in which the structure lists them.", "The remaining notes are on the crystal's structure and ground state.", "A real form can lie above another if it is made at high pressure or temperature. DFT can also misrank two forms, as r²SCAN puts rutile above anatase, and hcp Co above bcc.", "In a wide-gap oxide of Ti, V, Nb, Ta, Mo or W, the gap in r²SCAN is typically 0 to 15% below the measured edge of absorption, by our tests.", "r²SCAN can choose the wrong magnetic order, or give one to a crystal that really has none."], "caution": "The crystal's structure or ground state is in some doubt; see the notes after the results.", "structure": {"cell": {"a": 10.443, "b": 10.404, "c": 10.712}, "sites": [["Gd", "4c", 0.0049, 0.1889, 0], ["Gd", "4c", 0.1886, 0.4924, 0.4744], ["Mo", "4c", 0.0123, 0.2056, 0.3808], ["Mo", "4c", 0.2069, 0.5031, 0.0944], ["Mo", "4c", 0.2426, 0.7419, 0.7376], ["O", "4c", 0.0058, 0.6288, 0.4261], ["O", "4c", 0.0108, 0.1924, 0.2178], ["O", "4c", 0.117, 0.384, 0.0178], ["O", "4c", 0.125, 0.8165, 0.8308], ["O", "4c", 0.1282, 0.9934, 0.0464], ["O", "4c", 0.1121, 0.8859, 0.4461], ["O", "4c", 0.1442, 0.1696, 0.8371], ["O", "4c", 0.1544, 0.6587, 0.057], ["O", "4c", 0.1644, 0.1568, 0.4323], ["O", "4c", 0.1709, 0.623, 0.6439], ["O", "4c", 0.1822, 0.3548, 0.6393], ["O", "4c", 0.1959, 0.4775, 0.2559]], "relaxed_in": "r²SCAN", "starting_structure": "a measured one from the Crystallography Open Database"}, "values": {"formation_energy_with_its_atom_put_in_its_element_eV": 11.64, "the_same_with_no_atom_moved_eV": 18.0, "element_as": "bcc Mo (space group Im-3m)", "change_of_net_moment_muB": 2.0}, "ground_state": {"method": "r²SCAN", "program": "dft", "energy_above_hull_meV_per_atom": 9, "magnetic_order": "antiferromagnetic", "kind_of_order_is_decided_in_this_method": false}, "notes_on_the_results": {"notes": ["Of the sites that DFT relaxed, the cheapest is Mo1.", "Relaxing moves the nearest atoms: 4 O by between 0.21 Å inwards and 0.65 Å outwards. That counts only the distance from the site, and the whole move is up to 1.99 Å. The distances that shorten by 0.4 Å or more, to under 3.6 Å, are 1 Gd–O from 4.18 to 2.41 Å, 2 O–O from 2.87 to 1.31 Å, 1 Mo–O from 3.78 to 2.47 Å, 1 Gd–O from 4.66 to 3.39 Å, 1 Mo–O from 4.18 to 3.32 Å, 1 O–O from 3.03 to 2.56 Å and 8 more, which may include new bonds.", "The crystal's gap in r²SCAN is 4.03 eV, and the vacancy leaves 1.0 electrons in it, about 0.5 eV above the valence band, and 2.0 electrons in it, about 1.0 eV above the valence band, and 2.0 electrons in it, about 1.6 eV above the valence band, and 1.0 electrons in it, about 2.0 eV above the valence band, and 1.0 empty states in it, about 3.0 eV above the valence band, and 1.0 empty states in it, about 3.4 eV above the valence band.", "One Gd lies 8.2 Å away, about as far as the supercell reaches, yet its bond to one O, which is 6.2 Å from the defect, goes from 2.40 to 2.54 Å. So the distortion may be that of the defect and its copies together, and a lone one's may differ. A learned potential (PET-OMat) gave DFT its first guesses. It also pushed the atoms around this vacancy to look for other minima, and the lowest that it reached in that way led DFT to the same energy as another starting structure. 18 further starting structures for DFT, on three of the sites, had a new bond or two between the vacancy's anions. One of those gave the lowest form. Such a starting structure might lower another site too. Also relaxed: Mo3 from a pushed guess, 0.01 eV higher (its largest move is O's 3.66 Å, its shortest new contact is O–O at 1.30 Å and its highest filled level lies about 2.3 eV above the valence band); another Mo3 from a pushed guess, 0.14 eV higher (its largest move is O's 2.85 Å, its shortest new contact is O–O at 1.30 Å and its highest filled level lies about 2.4 eV above the valence band); Mo1 from its first guess, 0.15 eV higher (its largest move is O's 1.68 Å, its shortest new contact is O–O at 1.39 Å and its highest filled level lies about 1.5 eV above the valence band); another Mo1 from its first guess, 0.15 eV higher; another Mo3 from its first guess, 0.16 eV higher; Mo3 from its first guess, 0.16 eV higher; Mo2 from a pushed guess, 0.20 eV higher; another Mo1 from a pushed guess, 0.24 eV higher; another Mo2 from a pushed guess, 0.41 eV higher; Mo2 from its first guess, 0.41 eV higher; another Mo2 from its first guess, 0.46 eV higher; another Mo3 from a starting structure with bonded anions, 0.59 eV higher; and 16 more.", "The remaining notes are on the crystal's structure and ground state.", "The crystal lies 9 meV per atom above another structure of this formula, a measured one (COD 4002087) in space group C2/c.", "The magnetic order is undecided, since the lowest states are too close to rank with confidence."]}, "run_times": {"this_property": ["The learned potential PET-OMat, relaxations of a supercell with a vacancy (67 atoms, 6 defect positions): 6.5 min on 16 vCPUs (AMD EPYC).", "r²SCAN relaxation in a fixed cell, 37 runs (4 k-points, spin-polarised): from 61 s (68 atoms, 6 steps) to 11 min (67 atoms, 32 steps) on 16 vCPUs (AMD EPYC), summing to 2.3 h.", "r²SCAN single point, 12 runs (spin-polarised): from 35 s (67 atoms, 4 k-points) to 3.3 min (67 atoms, 3×3×3 k-mesh) on 16 vCPUs (AMD EPYC), summing to 20 min.", "Together these used 44 vCPU-hours.", "Its runs, timed or not, include those on the perfect crystal, but not any shared ones behind its element's energy."]}}